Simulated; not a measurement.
{"series": "Pt(MeCp)* + H* → Pt* + MeCpH* (MeCpH is 1-methylcyclopentadiene, C6H8) (MeCp is methylcyclopentadienyl, C6H7), on the clean faces of conductors", "what_changes": "the face", "about": "These values are gathered from the members' own records, and the series may have further members that aren't given here. A pair of members is compared in the methods that have both. The methods disagree on it if two put it in opposite orders, each by more than any stated margin, and it's otherwise too close to tell if one is within that margin. Signs are counted likewise. A percentage is null where the mean size is within the margin. Agreement between methods doesn't show that they're right.", "quantities": [{"quantity": "the reaction's energy, in eV", "methods_and_checks": ["Plane-wave PAW DFT. rev-vdW-DF2 made the structures and vibrations, from starts that learned potentials proposed, and r²SCAN+rVV10, optB88-vdW and RPBE are single points on those structures. optB88-vdW is close kin to rev-vdW-DF2, so their agreement shows little, and RPBE has no dispersion, so it binds large fragments too weakly. A star marks what is adsorbed. Each fragment is alone in its cell on a clean face, where a film that grows is crowded and rough. Energies are electronic, with no zero-point energy unless they say so. Against 9 binding energies of H, O and small molecules on Ru, Rh and Ir, derived from measurements, the mean absolute error was 0.33 eV (29% of the mean size) in rev-vdW-DF2, 0.49 (43%) in r²SCAN+rVV10, 0.33 (29%) in optB88-vdW and 0.29 (25%) in RPBE. In rev-vdW-DF2, all of them were too strong. RPBE's error is mostly that of NH₃ and two alkanes, which it binds too weakly or not at all. In rev-vdW-DF2, 7 differences between them of over 0.2 eV (0.61 on average) were 25% off, and 100% had the right sign. So rev-vdW-DF2 missed our pass mark (0.2 eV and 25%, with differences under 50% off and 85% right in sign). Trends between faces are barely tested. No measured case had a halogen, a precursor or a large ligand, or was on Mo or a compound. In all 26 whole reactions that were checked against tabulated enthalpies (of metal halides, carbonyls and RuO₄), all four methods put the way from the gaseous precursor to the film too far uphill, by a mean 1.6 to 1.9 eV a molecule (47% to 57% of the mean size). Their spread doesn't show this error, and how it's shared among the steps is unknown."], "members": [{"member": "Pt(111)", "rev-vdW-DF2": 0.32, "r²SCAN+rVV10": 0.22, "optB88-vdW": 0.31, "RPBE": 0.98}, {"member": "PtSi(011)", "rev-vdW-DF2": 0.19, "r²SCAN+rVV10": 0.27, "optB88-vdW": 0.14, "RPBE": 0.26}], "agreement": {"margin": 0.05, "all methods but RPBE": {"on_each_member's_sign": {"agree": 2, "disagree": 0}, "on_each_pair's_order": {"agree": 0, "disagree": 0, "too_close_to_tell": 1}}, "all methods": {"on_each_member's_sign": {"agree": 2, "disagree": 0}, "on_each_pair's_order": {"agree": 0, "disagree": 0, "too_close_to_tell": 1}}, "r²SCAN+rVV10 against rev-vdW-DF2": {"on_each_member's_sign": {"agree": 2, "disagree": 0}, "on_each_pair's_order": {"agree": 0, "disagree": 0, "too_close_to_tell": 1}, "mean_difference": -0.01, "mean_absolute_difference_as_percent_of_the_mean_size": 35.3, "mean_absolute_difference_in_changes_between_members_as_percent_of_their_mean_size": 138.5}, "optB88-vdW against rev-vdW-DF2": {"on_each_member's_sign": {"agree": 2, "disagree": 0}, "on_each_pair's_order": {"agree": 1, "disagree": 0}, "mean_difference": -0.03, "mean_absolute_difference_as_percent_of_the_mean_size": 11.8, "mean_absolute_difference_in_changes_between_members_as_percent_of_their_mean_size": 30.8}, "RPBE against rev-vdW-DF2": {"on_each_member's_sign": {"agree": 2, "disagree": 0}, "on_each_pair's_order": {"agree": 1, "disagree": 0}, "mean_difference": 0.365, "mean_absolute_difference_as_percent_of_the_mean_size": 143.1, "mean_absolute_difference_in_changes_between_members_as_percent_of_their_mean_size": 453.8}}}, {"quantity": "the barrier, as the rise from the reactants to the highest of them, the top and the products, in eV", "methods_and_checks": ["Plane-wave PAW DFT. rev-vdW-DF2 made the structures and vibrations, from starts that learned potentials proposed, and r²SCAN+rVV10, optB88-vdW and RPBE are single points on those structures. optB88-vdW is close kin to rev-vdW-DF2, so their agreement shows little, and RPBE has no dispersion, so it binds large fragments too weakly. A star marks what is adsorbed. Each fragment is alone in its cell on a clean face, where a film that grows is crowded and rough. Energies are electronic, with no zero-point energy unless they say so. Against 15 barriers of small molecules on Ru, Rh, Ir and NiAl, derived from measurements (three are those of functionals that match molecular beams, one of them RPBE), the mean absolute error was 0.41 eV (46% of the mean size) in rev-vdW-DF2, 0.50 (55%) in r²SCAN+rVV10, 0.35 (39%) in optB88-vdW and 0.16 (18%) in RPBE. On average rev-vdW-DF2 put the 7 from the gas 0.56 eV (77%) too low, the 5 splittings on the surface 0.29 eV (31%) too low and the 3 recombinations 0.28 eV (22%) too high. In rev-vdW-DF2, 29 differences between them of over 0.2 eV (0.87 on average) were 58% off, and 86% had the right sign. So rev-vdW-DF2 missed our pass mark (0.2 eV and 25%, with differences under 50% off and 85% right in sign). RPBE met it. Trends between faces are barely tested. No measured case had a halogen, a precursor or a large ligand, or was on Mo or a silicide. In all 26 whole reactions that were checked against tabulated enthalpies (of metal halides, carbonyls and RuO₄), all four methods put the way from the gaseous precursor to the film too far uphill, by a mean 1.6 to 1.9 eV a molecule (47% to 57% of the mean size). Their spread doesn't show this error, and how it's shared among the steps is unknown."], "members": [{"member": "Pt(111)", "rev-vdW-DF2": 1.17, "r²SCAN+rVV10": 1.1, "optB88-vdW": 1.24, "RPBE": 1.96}, {"member": "PtSi(011)", "note": "The saddle's mode hardly changes the reacting Pt–C or C–H distance, so it's mainly another motion, such as a turn, a slide or an approach to the slab. ", "r²SCAN+rVV10": 1.97, "optB88-vdW": 1.6, "RPBE": 1.67}]}]}